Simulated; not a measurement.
{"formula": "La2PtO2", "space_group": "I4/mmm", "property": "relaxed structure and formation energy", "method": {"name": "r²SCAN", "program": "our DFT code", "known_error": "On oxides and halides in our tests, it missed measured formation enthalpies by 0.07 eV per atom and volumes by 1% on average. Its competing phases and elements may have used any of our builds. Put on one zero, their energies agreed within 0.13 meV per atom in nine of ten, but about one magnetic run in fifty ended in another state."}, "notes": ["A learned potential took the relaxation's first steps, and DFT finished it. No distortion of lower symmetry was looked for, except any that an order of spins or orbitals brings, so the crystal may be unstable against one.", "The values with spin–orbit coupling rest on a further run, with no atom moved. All the others leave it out. In our tests on six compounds, our DFT code and VASP differed by 0.01 eV per atom on average in the coupling's effect on the formation energy.", "The hull is built from a list of measured and predicted phases of these elements, in the same method. Most of those were relaxed by a learned potential and then loosely by DFT, which in a few left the potential's cell as it was.", "In our tests the cohesive energies of 22 transition metals missed by 0.4 eV per atom on average, and a compound carries its elements' errors in proportion.", "The formation energy is relative to double hcp La, fcc Pt and O₂ molecules.", "Our list of phases has no other structure of this formula, so none was compared.", "In our tests on compounds of Rh, Ir, Pd, Pt or Au with oxygen or a halogen, the gap in r²SCAN was typically 30 to 50% narrower than HSE06's, which may itself be too wide.", "With spin–orbit coupling a gap in r²SCAN is usually too narrow, so it needn't be nearer the real one than the gap without."], "structure": {"cell": {"a": 3.958, "c": 12.81}, "sites": [["La", "4e", 0, 0, 0.3496], ["Pt", "2a", 0, 0, 0], ["O", "4d", 0, 0.5, 0.25]], "relaxed_in": "r²SCAN", "before_relaxation": {"source": "a calculated one from the Alexandria database", "space_group": "I4/mmm", "cell": {"a": 3.969, "c": 12.9}, "sites": [["La", "4e", 0, 0, 0.349], ["Pt", "2a", 0, 0, 0], ["O", "4d", 0, 0.5, 0.25]]}}, "values": {"formation_energy_eV_per_atom": -2.764, "energy_above_hull_meV_per_atom": 94, "cohesive_energy_eV_per_atom": 6.61, "band_gap_eV": 1.38, "gap_is_direct": true, "least_direct_gap_eV": 1.38, "density_g_per_cm3": 8.36, "volume_Å3_per_atom": 20.07, "magnetic_order": "none", "formation_energy_with_spin_orbit_eV_per_atom": -2.729, "band_gap_with_spin_orbit_eV": 1.12, "least_direct_gap_with_spin_orbit_eV": 1.12, "dimensions_of_bonding": 3, "is_polar": false, "nearest_neighbours_Å": {"La–O": 2.35, "La–Pt": 3.4}, "neighbours": {"La": "4 O at 2.35 Å, 4 Pt at 3.40 Å and 9 La (4 at 3.79, 1 at 3.85 and 4 at 3.96 Å)", "Pt": "8 La at 3.40 Å", "O": "4 La at 2.35 Å"}, "shortest_distances_of_other_pairs_Å": {"Pt–Pt": 3.96}, "lowest_mixture_of_other_formulas": [{"formula": "La2O3", "space_group": "P-3m1", "share_of_atoms": 0.667, "formation_energy_eV_per_atom": -3.683, "structure_is_from": "the Materials Project"}, {"formula": "La3Pt4", "space_group": "R-3", "share_of_atoms": 0.257, "formation_energy_eV_per_atom": -1.23, "structure_is_from": "the Materials Project"}, {"formula": "La7Pt16", "space_group": "I-42m", "share_of_atoms": 0.077, "formation_energy_eV_per_atom": -1.148, "structure_is_by_analogy": true}], "energy_above_that_mixture_meV_per_atom": 94}, "notes_on_the_results": {"notes": ["Through its 4 O, La shares edges with 4 La, and corners with 4 La (La–O–La 114°). That count leaves out Pt.", "No moments survive from a start with parallel spins.", "The band gap is direct, at the zone-boundary point k = (0.5, 0.5, 0). Here k is in the reciprocal axes of the conventional cell."]}, "run_times": {"relaxation_and_ground_state": ["The learned potential PET-MAD, first guess at the structure, which DFT may not use (5 atoms): 12 s on 4 vCPUs (AMD EPYC).", "Our DFT code, r²SCAN single point, 3 runs (5 atoms): from 5 s (75 k-points) to 10 s (400 k-points) on 4 vCPUs (AMD EPYC), summing to 22 s.", "Our DFT code, r²SCAN relaxation (5 atoms, 100 k-points, 5 steps): 9 s on 4 vCPUs (AMD EPYC).", "Our DFT code, r²SCAN single point with band energies, 2 runs (5 atoms, 100 k-points): 6 s (bands at 4 k-points) and 9 s (bands at 60 k-points) on 4 vCPUs (AMD EPYC).", "Our DFT code, r²SCAN+SOC single point with band energies (5 atoms, 75 k-points, bands at 6 k-points): 8 s on 4 vCPUs (AMD EPYC).", "Our DFT code, r²SCAN+SOC single point with band energies (5 atoms, 75 k-points, with a search for the band edges over many further k-points): 7 s on 16 vCPUs (AMD EPYC).", "Together these used 6.3 vCPU-minutes."]}}